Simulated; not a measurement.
{"formula": "CH3Cl3Sn", "space_group": "Pnma", "property": "spin–orbit splittings at the band edges", "method": {"name": "r²SCAN with spin–orbit coupling", "program": "dft", "known_error": "In our tests on 11 semiconductors with no atom heavier than tellurium, r²SCAN's split-off energies were typically 5% under the measured ones (in Carrier and Wei, arXiv:cond-mat/0403409), while its gaps are usually too narrow, and its spin splittings have had only one test against measurement (Sakano et al., arXiv:1205.3005)."}, "notes": ["The bands, and so the gap, were made self-consistent with spin–orbit coupling, with no atom moved.", "The crystal has an inversion, which with time reversal keeps every level twofold, so no band's spins are split.", "The remaining notes are on the crystal's structure and ground state.", "In a crystal of molecules, the gap in r²SCAN+rVV10 was typically 35 to 45% narrower than by G₀W₀ in our tests."], "values": {"r²SCAN_gap_without_the_coupling_eV": 4.24, "r²SCAN_gap_with_the_coupling_eV": 4.23, "valence_top_at": "Γ", "conduction_bottom_at": "Γ", "valence_spin_splitting_meV": 0, "valence_spin_splitting_coefficient_α_eV_Å": 0, "conduction_spin_splitting_meV": 0, "conduction_spin_splitting_coefficient_α_eV_Å": 0}, "structure": {"cell": {"a": 6.317, "b": 9.497, "c": 10.169}, "sites": [["Sn", "4c", -0.0002, 0.25, 0.0249], ["C", "4c", 0.1647, 0.25, 0.477], ["H", "4c", 0.115, 0.25, 0.3746], ["H", "8d", 0.1127, 0.1555, 0.5278], ["Cl", "4c", 0.197, 0.25, 0.8322], ["Cl", "8d", 0.149, 0.0633, 0.1455]], "relaxed_in": "r²SCAN+rVV10", "starting_structure": "a measured one from the Crystallography Open Database"}, "ground_state": {"method": "r²SCAN+rVV10", "program": "dft", "energy_above_hull_meV_per_atom": 42, "magnetic_order": "none"}, "notes_on_the_results": {"notes": ["Without the coupling, neither edge is a threefold level that lies clear of the other bands, so no split-off energy is given.", "The remaining notes are on the crystal's structure and ground state.", "Its volume ends 6% smaller than in the measured structure from which it began. The calculation leaves out thermal and zero-point expansion."]}, "run_times": {"this_property": ["r²SCAN single point (32 atoms, 16 k-points): 20 s on 4 vCPUs (Intel Xeon).", "r²SCAN single point (32 atoms, 72 k-points): 15 s on 16 vCPUs (Intel Xeon).", "r²SCAN single point with band energies (32 atoms, 16 k-points, bands at 54 k-points): 18 s on 16 vCPUs (Intel Xeon).", "r²SCAN single point with band energies (32 atoms, 16 k-points, bands at 4 k-points): 20 s on 4 vCPUs (Intel Xeon).", "r²SCAN+SOC single point with band energies (32 atoms, 16 k-points, with a search for the band edges over many further k-points): 19 s on 16 vCPUs (Intel Xeon).", "Together these used 17 vCPU-minutes."]}}